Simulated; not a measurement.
{"formula": "Y3PdPt2In3", "space_group": "P-62m", "property": "orbital make-up of the electronic states", "method": {"name": "r²SCAN, with Löwdin's projections of the states", "program": "our DFT code", "known_error": "In our tests on 61 crystals, our DFT code and VASP agreed within 0.05 eV on a centre and 1 point on a share nine times in ten, but another choice of orbitals often changes a share by 10 to 60% of itself, and typically moves a centre by 0.1 eV, or by 0.3 for an early metal's d and 0.7 for a metal's p."}, "notes": ["Our DFT code projects the states on free atoms' orbitals, made orthogonal by Löwdin's method, and our own script averages over energy, so counts and shares are approximate.", "A shell's centre is the mean energy of the middle 80% of its filled states, over all its element's atoms, and its marks are the means around their 10% and 90% points. Its count includes its share of the bonds, so a formally empty shell has one too.", "Energies are from the Fermi level, and states are counted down to −12 eV, or −17 for Y 4d, In 5s and In 5p. A shell may have gaps between its marks, so its centre is a mean and needn't be a level. Weight in a distant band can pull a mark far out, and the centre too.", "Densities of states are of both spins, and are converged to about 5%, except beside narrow peaks and in dips. Those at the Fermi level are averaged over about 0.1 eV, so beside a steep edge they take in its tail.", "The rest of the states lies in shells that aren't named, such as most elements' outer s, or in no orbital, as between the atoms. Most metals' empty p shells aren't projected on, so their neighbours' counts and shares take in part of that weight.", "The d shell of Y is wide enough to take in part of the neighbours' states, so its weight in the filled states and at the Fermi level can be too high.", "These states are calculated without spin–orbit coupling, which would split In 5p and Pt 5d."], "values": {"filled_shells": {"Y 4d": {"electrons_per_atom": 2.0, "centre_eV": -2.51, "lower_mark_eV": -5.6, "upper_mark_eV": -0.2}, "Pd 4d": {"electrons_per_atom": 9.3, "centre_eV": -3.34, "lower_mark_eV": -4.5, "upper_mark_eV": -2.2}, "Pt 5d": {"electrons_per_atom": 9.0, "centre_eV": -3.34, "lower_mark_eV": -4.1, "upper_mark_eV": -2.3}, "In 5s": {"electrons_per_atom": 1.1, "centre_eV": -5.91, "lower_mark_eV": -7.8, "upper_mark_eV": -1.8}, "In 5p": {"electrons_per_atom": 2.3, "centre_eV": -2.52, "lower_mark_eV": -5.6, "upper_mark_eV": -0.3}}, "states_at_the_fermi_level_per_eV_per_atom": 0.71, "mean_states_per_eV_per_atom_in_ranges_from_the_fermi_level": {"−1.5 to 0 eV": 0.52, "−0.3 to 0 eV": 0.7, "0 to 0.3 eV": 0.51, "0 to 1.5 eV": 0.36}, "shares_at_the_fermi_level_percent": {"Y 4d": 46, "In 5p": 34, "Pt 5d": 6, "Pd 4d": 3, "In 5s": 1, "the rest": 10}, "states_at_the_fermi_level_per_eV_per_atom_of_its_element": {"Y 4d": 0.97, "Pd 4d": 0.19, "Pt 5d": 0.2, "In 5s": 0.025, "In 5p": 0.72}}, "structure": {"cell": {"a": 7.677, "c": 3.817}, "sites": [["Y", "3f", 0.4107, 0, 0], ["Pd", "1a", 0, 0, 0], ["Pt", "2d", "1/3", "2/3", 0.5], ["In", "3g", 0.7422, 0, 0.5]], "relaxed_in": "r²SCAN", "starting_structure": "a calculated one from the Open Quantum Materials Database"}, "ground_state": {"method": "r²SCAN", "program": "our DFT code", "energy_above_hull_meV_per_atom": 0, "magnetic_order": "none"}, "notes_on_the_results": {"notes": ["Within 1.5 eV of the Fermi level the density of states, per eV and atom and averaged over about 0.1 eV, is highest (0.75) at −0.05 eV. It stays above half of that from −1.38 to +0.38 eV. Within 1.5 eV of the Fermi level it is lowest (0.23) at +1.05 eV."]}, "run_times": {"this_property": ["Our DFT code, r²SCAN single point with density of states (9 atoms, 324 k-points, 1,700-point k-mesh for the density of states): 27 s on 16 vCPUs (AMD EPYC)."]}}